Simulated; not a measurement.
{"material": "amorphous ScTaO₄ on GaAs", "family": "amorphous insulators on silicon, germanium and other cubic channels", "design": {"channel": "GaAs", "host": "Sc", "guest": "Ta", "share": 0.5, "nitrogen": 0}, "what": "one cell of amorphous ScTaO₄", "formula": "Sc17Ta17O68", "method": "Quenched from the melt with the learned potential PET-MAD, which also gave the vibrations, and relaxed with its cell in r²SCAN (our DFT code). The gap with vibrations is from one snapshot, so its difference from the gap at rest is noisy. A gap is at Γ. It passes over one filled level for every 20 anions, and up to as many empty ones that are spread over fewer than ten atoms. The optical permittivity is from r²SCAN in VASP.", "check_against_measurements": {"summary": "This method failed its check, against internal photoemission from one group on 12 channels and photoemission from seven groups on silicon. Between channels, a change in the insulator's conduction edge over the channel's valence edge was 0.68 eV off (root mean square), where 0.5 was allowed and predicting no change gives 0.70. A change of insulator was 0.69 eV off for electrons, against 0.64, and 0.87 for holes, against 0.92. Without silica, both were about twice as far off as predicting no change. Against internal photoemission, the conduction edges of insulators other than silica lay 0.5 eV too low on silicon, on average, and 0.5 eV too high on germanium. Barriers for holes were 0.7 eV too high on average, and Al₂O₃'s and HfO₂'s on silicon 0.9 to 2.3 eV too high. Nine of the alloy channels weren't compared, SiGe among them. The channel's gap, which the barrier for electrons subtracts, is unchecked, as are the density, the permittivity and the bonds.", "properties": {}}, "caveats": ["By our own rule, a cell is partly crystallised if its cations' strongest Bragg peak is over half a perfect crystal's. Glassy ones have 0.15 to 0.4 of it, and some lie between.", "The hybrid's gaps of these glasses can miss those of real films by about 2 eV either way. Silica's is 9.9 eV against a measured 8.9 (Afanas'ev and Stesmans, 2000)."], "quench_ps": 13.8, "partly_crystallised": false, "density_g_cm3": 5.708, "optical_permittivity_zz": 3.897, "gap_ev": {"r2scan": 4.114, "hse06": 5.227, "dielectric_dependent_pbe0": 6.058, "dielectric_dependent_pbe0_with_vibrations": 5.892}, "cations": {"Sc": {"anions_around": 5.941, "median_bond_angstrom": 2.124}, "Ta": {"anions_around": 5.882, "median_bond_angstrom": 1.986}}, "largest_force_left_ev_angstrom": 0.027, "structure_from_learned_potential": {"lattice_angstrom": [[11.291, 0.0, 0.0], [0.0, 11.291, 0.0], [0.0, 0.0, 11.291]], "sites_fractional": [["O", 0.9919, 0.8271, 0.0865], ["Sc", 0.5338, 0.4937, 0.3116], ["Sc", 0.6852, 0.0654, 0.298], ["O", 0.7026, 0.8255, 0.9512], ["Sc", 0.6368, 0.6175, 0.5506], ["O", 0.8198, 0.562, 0.3348], ["O", 0.2121, 0.1542, 0.5671], ["Sc", 0.2228, 0.5957, 0.3764], ["O", 0.723, 0.332, 0.6495], ["O", 0.9635, 0.4572, 0.8155], ["Ta", 0.0162, 0.9444, 0.9584], ["O", 0.319, 0.1162, 0.3679], ["O", 0.2753, 0.7915, 0.7595], ["O", 0.7592, 0.077, 0.7117], ["O", 0.1953, 0.4179, 0.375], ["Ta", 0.3296, 0.1745, 0.6982], ["O", 0.8578, 0.0905, 0.2566], ["O", 0.6402, 0.4803, 0.1448], ["Ta", 0.5917, 0.8102, 0.0946], ["O", 0.8588, 0.0269, 0.9891], ["O", 0.1235, 0.3623, 0.9323], ["Sc", 0.6456, 0.2084, 0.7603], ["O", 0.3006, 0.1265, 0.8576], ["O", 0.5767, 0.6009, 0.7226], ["O", 0.9235, 0.6001, 0.1406], ["O", 0.0785, 0.4527, 0.5833], ["O", 0.9184, 0.8337, 0.8606], ["O", 0.9405, 0.121, 0.5439], ["O", 0.5357, 0.6881, 0.9875], ["O", 0.3529, 0.1134, 0.0892], ["Ta", 0.9181, 0.1486, 0.7121], ["Ta", 0.1671, 0.7195, 0.6555], ["Ta", 0.5252, 0.0784, 0.0465], ["O", 0.4858, 0.2133, 0.6814], ["O", 0.0051, 0.6892, 0.6226], ["O", 0.3535, 0.0038, 0.6745], ["O", 0.2674, 0.6748, 0.5338], ["Ta", 0.8109, 0.4659, 0.2034], ["O", 0.6079, 0.4481, 0.4719], ["Sc", 0.4528, 0.7527, 0.3753], ["O", 0.0615, 0.1074, 0.0382], ["O", 0.6088, 0.6556, 0.3632], ["O", 0.0394, 0.6006, 0.3615], ["O", 0.1249, 0.4953, 0.1349], ["O", 0.7305, 0.7428, 0.16], ["Ta", 0.6378, 0.3548, 0.026], ["Sc", 0.7598, 0.7557, 0.3513], ["O", 0.2672, 0.3324, 0.726], ["O", 0.7957, 0.7004, 0.5204], ["Ta", 0.0291, 0.7186, 0.2322], ["Sc", 0.8571, 0.7167, 0.9989], ["O", 0.3542, 0.8944, 0.4521], ["Ta", 0.7976, 0.4408, 0.7916], ["Ta", 0.1152, 0.3599, 0.2466], ["O", 0.4957, 0.8263, 0.2254], ["Sc", 0.7572, 0.9603, 0.8525], ["O", 0.0479, 0.2387, 0.337], ["O", 0.6457, 0.982, 0.1215], ["Ta", 0.6019, 0.7226, 0.8285], ["Ta", 0.1243, 0.4203, 0.7435], ["O", 0.9489, 0.3591, 0.1634], ["O", 0.1027, 0.9944, 0.3772], ["O", 0.3903, 0.5925, 0.328], ["O", 0.1552, 0.8839, 0.5855], ["Ta", 0.377, 0.2001, 0.2445], ["Sc", 0.2077, 0.1953, 0.9973], ["O", 0.4387, 0.3446, 0.288], ["O", 0.7139, 0.8187, 0.7309], ["Sc", 0.8514, 0.7135, 0.7103], ["O", 0.2299, 0.2725, 0.1642], ["Ta", 0.0097, 0.4803, 0.0051], ["Sc", 0.402, 0.8359, 0.6259], ["O", 0.6415, 0.3824, 0.8608], ["Sc", 0.8957, 0.1581, 0.1024], ["Sc", 0.053, 0.2789, 0.5092], ["Sc", 0.9247, 0.0001, 0.3926], ["O", 0.5222, 0.7519, 0.5415], ["O", 0.1798, 0.5761, 0.7554], ["O", 0.4884, 0.8376, 0.7881], ["O", 0.461, 0.9312, 0.9994], ["Sc", 0.9284, 0.5561, 0.5006], ["O", 0.0167, 0.628, 0.9455], ["O", 0.7332, 0.2362, 0.0767], ["Ta", 0.727, 0.3261, 0.4765], ["O", 0.997, 0.0379, 0.7988], ["O", 0.6121, 0.0933, 0.8998], ["O", 0.8282, 0.4487, 0.0008], ["O", 0.8372, 0.2648, 0.8191], ["Sc", 0.3361, 0.9324, 0.8592], ["O", 0.8915, 0.3703, 0.4809], ["O", 0.8118, 0.534, 0.6521], ["O", 0.7443, 0.3484, 0.2994], ["O", 0.04, 0.2654, 0.697], ["O", 0.7456, 0.9303, 0.3859], ["O", 0.1761, 0.9223, 0.9344], ["O", 0.5011, 0.269, 0.0286], ["Ta", 0.225, 0.9994, 0.4814], ["O", 0.9405, 0.819, 0.3266], ["O", 0.7734, 0.6191, 0.8559], ["O", 0.6796, 0.1744, 0.4457], ["O", 0.1877, 0.7338, 0.2548], ["O", 0.5303, 0.131, 0.2224]]}, "structure_after_r2scan": {"lattice_angstrom": [[11.714, 0.241, -0.314], [0.241, 10.709, -0.272], [-0.314, -0.272, 11.448]], "sites_fractional": [["O", 0.9898, 0.8208, 0.0917], ["Sc", 0.5464, 0.4924, 0.314], ["Sc", 0.6952, 0.0709, 0.2899], ["O", 0.6915, 0.8343, 0.9328], ["Sc", 0.6484, 0.6475, 0.5527], ["O", 0.8468, 0.5451, 0.3338], ["O", 0.2022, 0.1575, 0.5645], ["Sc", 0.2568, 0.6443, 0.3781], ["O", 0.7118, 0.3274, 0.6483], ["O", 0.9588, 0.4539, 0.8067], ["Ta", 0.0243, 0.9389, 0.9718], ["O", 0.3159, 0.102, 0.3614], ["O", 0.249, 0.8132, 0.7536], ["O", 0.7628, 0.0529, 0.7412], ["O", 0.2533, 0.4535, 0.3649], ["Ta", 0.32, 0.1592, 0.7014], ["O", 0.8667, 0.0973, 0.2841], ["O", 0.6651, 0.4873, 0.1174], ["Ta", 0.5938, 0.8209, 0.0775], ["O", 0.8799, 0.0401, 0.02], ["O", 0.1141, 0.3547, 0.9386], ["Sc", 0.6413, 0.2044, 0.7491], ["O", 0.2872, 0.0949, 0.8477], ["O", 0.5652, 0.5871, 0.7056], ["O", 0.8953, 0.5892, 0.1295], ["O", 0.0708, 0.4321, 0.5799], ["O", 0.9023, 0.841, 0.8736], ["O", 0.9226, 0.0857, 0.5572], ["O", 0.5383, 0.6898, 0.9734], ["O", 0.3575, 0.1367, 0.0818], ["Ta", 0.9167, 0.1248, 0.7222], ["Ta", 0.1574, 0.7167, 0.6532], ["Ta", 0.5244, 0.107, 0.055], ["O", 0.4735, 0.1912, 0.7066], ["O", 0.9981, 0.6906, 0.6273], ["O", 0.3418, 0.9952, 0.6163], ["O", 0.2739, 0.6557, 0.5586], ["Ta", 0.814, 0.446, 0.1992], ["O", 0.6055, 0.467, 0.4811], ["Sc", 0.4798, 0.7799, 0.3564], ["O", 0.0783, 0.1002, 0.0587], ["O", 0.6245, 0.6616, 0.3534], ["O", 0.0645, 0.5782, 0.3504], ["O", 0.1056, 0.5263, 0.1348], ["O", 0.7314, 0.756, 0.1459], ["Ta", 0.6611, 0.343, 0.01], ["Sc", 0.7746, 0.7388, 0.3361], ["O", 0.2529, 0.3205, 0.7419], ["O", 0.8079, 0.7013, 0.5085], ["Ta", 0.0378, 0.6978, 0.2148], ["Sc", 0.843, 0.7213, 1.0], ["O", 0.3233, 0.8478, 0.4235], ["Ta", 0.7929, 0.4374, 0.7833], ["Ta", 0.1295, 0.4118, 0.274], ["O", 0.5047, 0.8506, 0.2039], ["Sc", 0.7557, 0.9959, 0.9088], ["O", 0.0629, 0.2934, 0.3548], ["O", 0.6593, 0.003, 0.1042], ["Ta", 0.5938, 0.7144, 0.812], ["Ta", 0.1091, 0.4131, 0.7382], ["O", 0.9611, 0.3587, 0.161], ["O", 0.0838, 0.0385, 0.3937], ["O", 0.4103, 0.6176, 0.3187], ["O", 0.1444, 0.8691, 0.5531], ["Ta", 0.3671, 0.2051, 0.2522], ["Sc", 0.2015, 0.2015, 0.0069], ["O", 0.4445, 0.34, 0.3071], ["O", 0.6942, 0.78, 0.7015], ["Sc", 0.8527, 0.7171, 0.7198], ["O", 0.2243, 0.2886, 0.1767], ["Ta", 0.9939, 0.4713, 0.9995], ["Sc", 0.3872, 0.8105, 0.6137], ["O", 0.6437, 0.3825, 0.8497], ["Sc", 0.9293, 0.1647, 0.1462], ["Sc", 0.0353, 0.2338, 0.5109], ["Sc", 0.9223, 0.9718, 0.4013], ["O", 0.5229, 0.777, 0.5296], ["O", 0.1648, 0.5752, 0.7594], ["O", 0.4667, 0.8264, 0.7788], ["O", 0.4755, 0.9518, 0.9843], ["Sc", 0.9277, 0.5477, 0.501], ["O", 0.994, 0.627, 0.9466], ["O", 0.768, 0.2591, 0.1127], ["Ta", 0.7182, 0.3308, 0.476], ["O", 0.0115, 0.0271, 0.8187], ["O", 0.6339, 0.1494, 0.9259], ["O", 0.8329, 0.422, 0.9745], ["O", 0.8386, 0.2568, 0.8106], ["Sc", 0.3262, 0.91, 0.885], ["O", 0.8773, 0.3507, 0.4863], ["O", 0.8128, 0.5352, 0.6482], ["O", 0.71, 0.37, 0.3056], ["O", 0.029, 0.2449, 0.6976], ["O", 0.7495, 0.9235, 0.3698], ["O", 0.1786, 0.8948, 0.9633], ["O", 0.5187, 0.2958, 0.0538], ["Ta", 0.2238, 0.993, 0.4706], ["O", 0.9481, 0.7947, 0.3225], ["O", 0.7643, 0.6141, 0.8547], ["O", 0.67, 0.1729, 0.4415], ["O", 0.1809, 0.7488, 0.2461], ["O", 0.5215, 0.1223, 0.2249]]}, "run_times": ["r²SCAN and HSE06 on the channel's crystal in our DFT code (8 atoms): 46 s on 16 vCPUs (Intel Xeon).", "melt, quench and vibrations of the glass with PET-MAD, 6 runs (102 atoms): 1,487 to 1,581 s each on 4 vCPUs (AMD EPYC).", "r²SCAN relaxation of the glass in our DFT code, 6 runs (102 atoms): 207 to 460 s each on 16 vCPUs (AMD EPYC).", "levels of the glass in our DFT code, once with HSE06 and twice with dielectric-dependent PBE0, 6 runs (102 atoms): 228 to 411 s each on 16 vCPUs (AMD EPYC).", "melt and quench of the insulator on the channel with PET-MAD, 10 runs (226 atoms): 925 to 1,587 s each on 16 vCPUs (AMD EPYC, Intel Xeon).", "r²SCAN relaxation of the stack in our DFT code, 10 runs (226 atoms): 257 to 800 s each on 16 vCPUs (AMD EPYC, Intel Xeon)."]}